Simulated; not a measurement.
{"formula": "BaPdBi2", "space_group": "Cmmm", "property": "electric field gradients and quadrupole couplings", "method": {"name": "r²SCAN+rVV10", "program": "our DFT code", "known_error": "In our tests on 74 crystals, 83 quadrupole couplings of various elements lay typically 10% from the measured ones, and within 25% four times in five, though small ones can be far off."}, "notes": ["The gradients are for atoms at rest. Vzz is the tensor's principal value of largest size. A coupling is the size of eQVzz/h, for the isotope's tabulated quadrupole moment Q (Stone, IAEA, INDC(NDS)-0833, 2021, and for Bi arXiv:2503.19488). The gradients are calculated with harder PAW data than usual, which can change the gradients at elements other than Bi by about a tenth.", "Spin–orbit coupling is left out, which can move the gradients at and beside Bi. In our tests it moved some heavy elements' by next to nothing, and Bi's in Bi₂Se₃ by over half.", "The gradient at Pd is what is left of large parts that cancel. In our repeats of gradients over 0.3 × 10²¹ V/m² that passed our other checks, our DFT code's and VASP's sizes differed by over a quarter at 3 of 36 sites of Pd and 12 of 55 of Pt."], "caution": "Some of these results are doubtful; see the notes after them.", "structure": {"cell": {"a": 6.239, "b": 8.741, "c": 4.485}, "sites": [["Ba", "2a", 0, 0, 0], ["Pd", "2b", 0.5, 0, 0], ["Bi", "4j", 0, 0.311, 0.5]], "relaxed_in": "r²SCAN+rVV10", "starting_structure": "a calculated one from the Alexandria database"}, "values": {"sites": {"Ba": {"Vzz_1e21_V_per_m2": 1.8, "asymmetry": 0.01, "isotope": "137Ba", "quadrupole_coupling_size_MHz": 10.3, "highest_NQR_line_MHz": 5.13}, "Pd": {"Vzz_1e21_V_per_m2": 13.1, "asymmetry": 0.18, "isotope": "105Pd", "quadrupole_coupling_size_MHz": 209, "highest_NQR_line_MHz": 62.3}, "Bi": {"Vzz_1e21_V_per_m2": 51.3, "asymmetry": 0.78, "Vzz_axis": "along a", "isotope": "209Bi", "quadrupole_coupling_size_MHz": 523, "highest_NQR_line_MHz": 82.7}}}, "ground_state": {"method": "r²SCAN+rVV10", "program": "our DFT code", "energy_above_hull_meV_per_atom": 49, "magnetic_order": "none"}, "notes_on_the_results": {"notes": ["By Löwdin's projections, Bi's p orbital along the axis of Vzz holds 0.99 electrons, and the two across it 1.18 each on average. These counts move charge from anions to cations, so they compare only between sites with like neighbours, and to about 0.03 electron. In our tests an imbalance of under 0.2 electron followed the gradient poorly.", "At Ba and Pd, a coarser mesh of k-points may change the gradient by up to a quarter, or by 0.04 × 10²¹ V/m² where it is small.", "The remaining notes are on the crystal's structure and ground state.", "The crystal lies 49 meV per atom above another structure of this formula, one built by analogy with a form of BaPdSb₂, in space group Cmcm."]}, "run_times": {"this_property": ["Our DFT code, r²SCAN+rVV10 single point with electric field gradients, 2 runs (4 atoms, 800 eV cutoff): 49 s (3,042 k-points) and 55 s (8,424 k-points) on 16 vCPUs.", "Our DFT code, r²SCAN+rVV10 single point (4 atoms, 1,728 k-points): 13 s on 16 vCPUs (AMD EPYC).", "Together these used 31 vCPU-minutes."]}}